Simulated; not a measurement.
{"formula": "Tm2MgSe4", "space_group": "Fd-3m", "property": "band gap under pressure", "method": {"name": "r²SCAN+rVV10, from cells of slightly less and more volume with the shape and atoms relaxed, at 0 K", "program": "our DFT code", "known_error": "In our tests of r²SCAN on nine mostly stiff crystals without moments, the gap's dE/d ln V was on average 1.0 eV from the measured one and its dE/dP 7 meV per GPa, though a soft crystal's error per GPa can be many times that; none of those tests used our PAW files with 4f in the core."}, "notes": ["With 4f held in the core, the band edges are those of the other electrons, and the real crystal may have a 4f level between them.", "The remaining notes are on the crystal's structure and ground state.", "Tm is calculated as trivalent, with its 4f electrons held in the core, so their moment and levels are left out. Its PAW file is pslibrary's, regenerated with an added f projector that was set by agreement with VASP.", "Tm's empty 4f level may really lie below the conduction band, and narrow the gap.", "The gap in r²SCAN+rVV10 is typically 20 to 30% too narrow, by our tests."], "caution": "The crystal's structure or ground state is in some doubt; see the notes after the results.", "structure": {"origin_choice": 2, "cell": {"a": 11.449}, "sites": [["Tm", "16c", 0, 0, 0], ["Mg", "8b", 0.375, 0.375, 0.375], ["Se", "32e", 0.2449, 0.2449, 0.2449]], "relaxed_in": "r²SCAN+rVV10", "starting_structure": "a calculated one from the Materials Project"}, "values": {"gap_slope_with_pressure_meV_per_GPa": -26.0, "gap_slope_with_log_volume_eV": 1.59, "least_direct_gap_slope_with_log_volume_eV": 1.59, "hydrostatic_bulk_modulus_GPa": 61.3}, "ground_state": {"method": "r²SCAN+rVV10", "program": "our DFT code", "energy_above_hull_meV_per_atom": 1, "band_gap_eV": 1.84, "magnetic_order_without_4f_moments": "none"}, "notes_on_the_results": {"notes": ["With 2% less and more volume (steps of 0.02 in ln V), and the shape and atoms relaxed, the pressure changes by +1.28 and −1.17 GPa, which is a bulk modulus of 61.3 GPa.", "The r²SCAN+rVV10 gap changes by −33 meV when squeezed and by +30 meV when stretched, so dE/d ln V is 1.59 eV and dE/dP is −26.0 meV per GPa.", "The gap stays direct, so the least direct gap has nearly the same slope.", "The remaining notes are on the crystal's structure and ground state.", "Learned potentials relaxed some other structures of this formula and put them higher, and DFT didn't calculate them, so one may still be lower."]}, "run_times": {"this_property": ["Our DFT code, r²SCAN+rVV10 relaxation in a fixed cell, 3 runs (14 atoms, 5×5×5 k-mesh): from 6 s (1 step) to 14 s (3 steps) on 16 vCPUs (AMD EPYC), summing to 33 s.", "Our DFT code, r²SCAN+rVV10 single point with band energies, 3 runs (14 atoms, 3×3×3 k-mesh, bands at 8 k-points): 11 to 12 s each on 4 vCPUs (AMD EPYC), summing to 35 s.", "Together these used 11 vCPU-minutes."]}}